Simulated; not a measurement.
{"subject": "Diffusion of one Ni adatom on monolayer h-BN under 1.5% of biaxial tension", "series": ["Adatoms on monolayer h-BN under 1.5% of biaxial tension, in which the adatom changes", "Ni adatoms on monolayer h-BN, under strain, in which the biaxial strain changes"], "substrate": "The cell has B₂₅N₂₅ and one adatom, in 12.68 × 12.68 Å at 60°, and is 15.5 Å high. The sheet is free-standing, with no atom held, and its unstrained r²SCAN+rVV10 lattice constant is 2.499 Å. The clean slab was relaxed in each semilocal method, also from one random shake, which found nothing lower by over 0.02 eV.", "method": {"r²SCAN+rVV10": "Plane-wave PAW in the DFT code, with a cutoff of 510 eV (the middle of a smooth one), 2 × 2 k-points centred on Γ, Gaussian smearing of 0.01 eV extrapolated to zero, and a dipole correction. Spin is collinear, with a free moment. Each site and saddle is converged to 0.03 eV/Å on DFT's own forces, and each saddle's DFT curvature along its path is negative or nearly zero, unless a doubt says otherwise. Forces had an SCF tolerance of 1e-6 eV an atom, which is looser than the default. Each energy had the default, and the program's search for lower electronic states.", "rev-vdW-DF2": "Converged in the same way at its own lattice constant (+0.4%), with a cutoff of 510 eV. r²SCAN+rVV10's points didn't give its barriers, so it had a search of its own, from those paths.", "PBEsol": "Converged in the same way at its own lattice constant (+0.2%), with a cutoff of 510 eV. r²SCAN+rVV10's points didn't give its barriers, so it had a search of its own, from those paths.", "HSE06+D3(BJ)": "Single points on r²SCAN+rVV10's structures, at 510 eV, with the search for lower electronic states. D3 has its published weights, under which its coefficients can jump along a path, so the barriers are HSE06's without it. Only each route's highest saddle was repeated.", "search": "The learned potential PET-OMat-S v1.0.0, corrected to this case's 28 r²SCAN+rVV10 points, proposed the structures. From 6 unlike places it found 1 site and traced 1 path between sites. Exchange with the surface's atoms isn't covered. Every energy here is DFT's, but which sites a saddle joins, and the stability of each point in other directions, rest on that corrected potential.", "left_out": "The energies have no zero-point or thermal part, and no spin–orbit coupling. The cell is neutral, and the surface has no defects but those named."}, "known_errors": ["Against 87 measured barriers on flat faces, mostly of metals, r²SCAN+rVV10's median error is 26% (0.08 eV), more often too high than too low, which misses our mark of 20%. Between cases that share an adatom or a substrate and differ by over 0.1 eV, it has the right order in 169 of 186 pairs, with a mean error of 47% of the mean difference. The measurements have errors too, and those of different laboratories sometimes differ severalfold. Only 9 of them aren't on metals (Ge(001), Si(001), TiO2(110), graphene), and there the median error is 31% (0.09 eV), or 26% in PBEsol.", "Against 26 measured adsorption energies of metal atoms, nearly all on metals, r²SCAN+rVV10's median error is 26% (0.53 eV; always guessing the measured median gives 15%), and it binds too strongly in 21. That misses our mark of 10%.", "A harder search from other starts, begun on another potential, was made for 10 random cases of this sort. It changed 1 of 8 barriers by over 0.03 eV (+0.03 eV), and 1 more had a value in only one of the searches. Rearranged structures are only met by chance, and it met one over 0.1 eV below the usual search's lowest in none of those cases. In one its lowest site was 0.4 eV (15%) higher.", "In 5 random cases on sheets, a wider cell changed barriers by a mean of 0.01 eV (2% of their mean size) and at most 0.02 eV, and adsorption energies by a mean of 0.03 eV (1% of their mean size) and at most 0.08 eV. In 1 case the larger cell gave no barrier."], "meanings": "An adsorption energy is from the clean slab and the free atom, and is negative where the atom binds. A barrier for hopping is the highest saddle on the lowest route that was found from the adatom's lowest site to a copy of it, less that site's energy. A structure counts as rearranged, and not as a site, if an atom of the slab has left its place, or if the adatom lies over 2 Å below where it would touch the slab from above (by covalent radii).", "doubts": ["Some of these results are doubtful; see the notes after them."], "energies_eV": {"barrier for hopping, in the easiest direction": {"rev-vdW-DF2": 0.395, "PBEsol": 0.317}, "adsorption energy": {"r²SCAN+rVV10": -0.763, "rev-vdW-DF2": -1.239, "PBEsol": -1.644, "HSE06+D3(BJ)": -0.251}}, "not_found": ["r²SCAN+rVV10 has no barrier for hopping in the easiest direction, as it didn't converge on a saddle at the top of the path."], "agreement_between_methods": ["The barrier for hopping spans 0.078 eV among these 2 methods, or 22% of their mean size.", "The adsorption energy spans 1.393 eV among these 4 methods, or 143% of their mean size.", "They agree on the sign of each energy that more than one of them gives."], "rates_per_second": {"about": "At 25, 100, 250 and 400 °C, for crossing one copy of that saddle from the site that its barrier counts from, by transition-state theory with no tunnelling or recrossing. The prefactors haven't been checked against measurements, and an error of 0.1 eV in a barrier changes a rate 49-fold at 25 °C and 5.6-fold at 400 °C.", "hopping, in the easiest direction": {"prefactor": "6.2e12, 7.8e12, 1.1e13, 1.4e13 (assumed to be kT/h, so these rates may be tenfold off or more)", "rev-vdW-DF2": "1.3e6, 3.6e7, 1.7e9, 1.5e10", "PBEsol": "2.7e7, 4.1e8, 9.6e9, 5.9e10", "fastest_over_slowest": "21, 11, 5.6, 3.8"}}, "sites_and_saddles_in_r²SCAN+rVV10": {"lowest site": {"place": "the site above N", "nearest_neighbours_A": "1 N at 1.83, 2 B at 2.27, 1 B at 2.28", "height_over_the_clean_slab's_outermost_atom_A": 1.78, "most_displaced_atom_of_the_slab": "B, by 0.07 Å", "adatom's_Bader_charge_e": 0.18, "adatom's_Hirshfeld_moment_muB": 0.0, "highest_filled_and_lowest_empty_level_at_the_sampled_k_points_from_the_vacuum_eV": {"r²SCAN+rVV10": [-4.03, -2.53], "HSE06+D3(BJ)": [-4.42, -2.13]}, "atoms_around_the_adatom_A": "Ni 0.00 0.00 0.00; N 0.00 0.00 -1.83; B 0.00 1.49 -1.72; B 1.29 -0.75 -1.72; B -1.29 -0.75 -1.72; N 1.28 2.20 -1.78; N -1.28 2.20 -1.78; N 2.55 0.00 -1.77; N -2.55 0.00 -1.78; N -1.27 -2.21 -1.77; N 1.27 -2.21 -1.77; B -2.54 1.47 -1.79; B 2.54 1.47 -1.78; B 0.00 -2.94 -1.78"}}, "in_the_other_searches": {"rev-vdW-DF2": {"lowest site": {"place": "the site above N", "nearest_neighbours_A": "1 N at 1.84, 3 B at 2.30", "size_of_the_adatom's_moment_muB": 0.0}, "saddle of the easiest hop": {"place": "a hexagon's centre", "nearest_neighbours_A": "1 N at 2.07, 2 B at 2.11, 2 N at 2.26, 1 B at 2.28", "size_of_the_adatom's_moment_muB": 0.01}}, "PBEsol": {"lowest site": {"place": "the site above N", "nearest_neighbours_A": "1 N at 1.82, 2 B at 2.23, 1 B at 2.24", "size_of_the_adatom's_moment_muB": 0.0}, "saddle of the easiest hop": {"place": "0.3 Å from a hexagon's centre", "nearest_neighbours_A": "1 N at 1.96, 2 B at 2.06, 2 N at 2.33, 1 B at 2.40", "size_of_the_adatom's_moment_muB": 0.0}}}, "clean_surface": {"band_edges_on_a_Γ_centred_3x3_mesh_from_the_vacuum_eV": {"r²SCAN+rVV10": [-6.1, -0.86], "HSE06+D3(BJ)": [-6.63, -0.92]}, "the_same_at_the_k_points_of_the_adatom's_runs,_which_can_miss_the_edges": {"r²SCAN+rVV10": [-6.28, -0.86], "HSE06+D3(BJ)": [-6.82, -0.92]}}, "free_atom": {"moment_muB": {"r²SCAN+rVV10": 2.0, "rev-vdW-DF2": 2.0, "PBEsol": 2.0, "HSE06+D3(BJ)": 2.0}}, "notes_on_the_results": {"doubts": ["For the free atom, the program warned in rev-vdW-DF2 that it couldn't confirm the electronic state as the lowest."]}, "run_times": ["r²SCAN+rVV10 scan of a sheet's lattice constant in the DFT code (2 atoms): 7 s on 8 vCPUs (AMD EPYC).", "r²SCAN+rVV10 relaxation of a clean slab (50 atoms): 41 s on 16 vCPUs (AMD EPYC).", "search for sites and paths on the learned potential PET-OMat-S v1.0.0 (51 atoms): 44 s on 8 vCPUs (AMD EPYC).", "r²SCAN+rVV10 single points that steer the search in the DFT code, 3 runs (51 atoms): 15 to 24 s each on one H100.", "search for sites and paths on the learned potential PET-OMat-S v1.0.0, corrected to the DFT points so far, 8 runs (51 atoms): 67 to 133 s each on 8 vCPUs (AMD EPYC, Intel Xeon).", "r²SCAN+rVV10 points that settle a minimum, and its search for lower states, in the DFT code (51 atoms): 28 s on one H100.", "r²SCAN+rVV10 points that settle a saddle, and its search for lower states, in the DFT code, 2 runs (51 atoms): 94 to 107 s each on one H100.", "r²SCAN+rVV10 single point of a clean slab, with the search for lower states, in the DFT code (50 atoms): 85 s on 16 vCPUs (Intel Xeon).", "r²SCAN+rVV10 states of a free atom in the DFT code (1 atoms): 150 s on 8 vCPUs (AMD EPYC).", "r²SCAN+rVV10 single point of a clean slab, for its band edges, in the DFT code (50 atoms): 13 s on one H100.", "rev-vdW-DF2 scan of a sheet's lattice constant in the DFT code (2 atoms): 8 s on 8 vCPUs (AMD EPYC).", "rev-vdW-DF2 relaxation of a clean slab, 2 runs (50 atoms): 16 to 57 s each on 16 vCPUs (AMD EPYC 9755, Intel Xeon 6975P-C).", "rev-vdW-DF2 single point of a clean slab, with the search for lower states, in the DFT code (50 atoms): 41 s on 16 vCPUs (Intel Xeon).", "rev-vdW-DF2 states of a free atom in the DFT code (1 atoms): 324 s on 8 vCPUs (AMD EPYC).", "rev-vdW-DF2 points that settle a minimum, and its search for lower states, in the DFT code (51 atoms): 24 s on one H100.", "rev-vdW-DF2 single points that steer the search in the DFT code, 2 runs (51 atoms): 15 to 16 s each on one H100.", "rev-vdW-DF2 points that settle a saddle, and its search for lower states, in the DFT code, 3 runs (51 atoms): 40 to 70 s each on one H100.", "search for sites and paths on the learned potential PET-OMAD-S v1.0.0, corrected to the DFT points so far, 2 runs (51 atoms): 57 s each on 8 vCPUs (AMD EPYC, Intel Xeon).", "PBEsol scan of a sheet's lattice constant in the DFT code (2 atoms): 7 s on 8 vCPUs (AMD EPYC).", "PBEsol relaxation of a clean slab, 2 runs (50 atoms): 7 to 58 s each on 16 vCPUs (AMD EPYC 9755).", "PBEsol single point of a clean slab, with the search for lower states, in the DFT code (50 atoms): 41 s on 16 vCPUs (Intel Xeon).", "PBEsol states of a free atom in the DFT code (1 atoms): 27 s on 8 vCPUs (AMD EPYC).", "PBEsol points that settle a minimum, and its search for lower states, in the DFT code (51 atoms): 25 s on one H100.", "PBEsol single points that steer the search in the DFT code, 2 runs (51 atoms): 14 to 15 s each on one H100.", "PBEsol points that settle a saddle, and its search for lower states, in the DFT code (51 atoms): 58 s on one H100.", "search for sites and paths on the learned potential PET-MAD-S v1.6.0, corrected to the DFT points so far (51 atoms): 64 s on 8 vCPUs (Intel Xeon).", "HSE06+D3(BJ) single point of a clean slab, with the search for lower states, in the DFT code (50 atoms): 25 s on one H100.", "HSE06+D3(BJ) states of a free atom in the DFT code (1 atoms): 253 s on 8 vCPUs (AMD EPYC).", "HSE06+D3(BJ) single point of a clean slab, for its band edges, in the DFT code (50 atoms): 9 s on one H100.", "HSE06+D3(BJ) single points, with the search for lower states, in the DFT code (51 atoms): 25 s on one H100."]}